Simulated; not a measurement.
{"formula": "Pd(BF4)2", "space_group": "C2/m", "property": "band gap and magnetic moments under pressure", "method": {"name": "r²SCAN+rVV10, from cells of slightly less and more volume with the shape and atoms relaxed, at 0 K", "program": "dft", "known_error": "In our tests of r²SCAN on nine mostly stiff crystals without moments, the gap's dE/d ln V was on average 1.0 eV from the measured one and its dE/dP 7 meV per GPa, though a soft crystal's error per GPa can be many times that, and those tests say nothing of a magnet's slopes."}, "notes": ["Its molecules, chains or layers are only weakly bound to one another, so the modulus, and any slope per GPa, is rough.", "The remaining notes are on the crystal's structure and ground state.", "Without a U, the gap in r²SCAN+rVV10 of a compound with moments on an open d shell can be several times too narrow.", "r²SCAN+rVV10 can choose the wrong magnetic order, or give one to a crystal that really has none."], "caution": "Some of these results are doubtful; see the notes after them.", "structure": {"cell": {"a": 9.418, "b": 5.531, "c": 5.03, "beta": 104.73}, "sites": [["Pd", "2a", 0, 0, 0], ["B", "4i", 0.2017, 0, 0.6777], ["F", "4i", 0.1695, 0, 0.387], ["F", "4i", 0.3487, 0, 0.7835], ["F", "8j", 0.1312, 0.2022, 0.7657]], "relaxed_in": "r²SCAN+rVV10", "starting_structure": "a calculated one from the Alexandria database"}, "values": {"gap_slope_with_pressure_meV_per_GPa": -23.8, "gap_slope_with_log_volume_eV": 0.37, "least_direct_gap_slope_with_log_volume_eV": 0.09, "log_moment_slope_with_log_volume": 0.03, "hydrostatic_bulk_modulus_GPa": 15.4}, "ground_state": {"method": "r²SCAN+rVV10", "program": "dft", "energy_above_hull_meV_per_atom": 7, "band_gap_eV": 2.38, "magnetic_order": "antiferromagnetic"}, "notes_on_the_results": {"notes": ["With 2% less and more volume (steps of 0.02 in ln V), and the shape and atoms relaxed, in the same magnetic order, the pressure changes by +0.33 and −0.28 GPa, which is a bulk modulus of 15.4 GPa. Each 1% of volume changes a by 0.38%, b by 0.80% and c by −0.27%, and the angles too.", "The r²SCAN+rVV10 gap changes by −8 meV when squeezed and by +7 meV when stretched, so dE/d ln V is 0.37 eV and dE/dP is −23.8 meV per GPa.", "The least direct gap changes by −2 meV when squeezed and by +2 meV when stretched, so its dE/d ln V is 0.09 eV and its dE/dP is −5.6 meV per GPa.", "The integral of the spin density's size, which is 0.19 μB per atom, changes by −0.05% when squeezed and by +0.05% when stretched, so d ln m/d ln V is 0.03.", "A slope of under 1 eV in the volume is within the method's error, so even its sign is unsure.", "The remaining notes are on the crystal's structure and ground state.", "The crystal's relaxation moved far from the starting structure."]}, "run_times": {"this_property": ["r²SCAN+rVV10 relaxation in a fixed cell, 9 runs (22 atoms, 192 k-points, spin-polarised): from 19 s (3 steps) to 31 s (4 steps) on 16 vCPUs (AMD EPYC), summing to 3.6 min.", "r²SCAN+rVV10 single point with band energies, 3 runs (22 atoms, 192 k-points, bands at 51 k-points, spin-polarised): 18 to 23 s each on 16 vCPUs (AMD EPYC), summing to 63 s.", "Together these used 75 vCPU-minutes."]}}